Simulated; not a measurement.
{"formula": "KBr", "space_group": "Fm-3m", "property": "an insulator's quasiparticle gap, as photoemission measures it", "method": {"name": "G₀W₀, starting from the crystal as relaxed in r²SCAN+rVV10", "program": "dft", "settings": {"start": "r²SCAN"}, "as_run": ["G₀W₀ from r²SCAN, by the DFT code, on the structure that r²SCAN+rVV10 relaxed in the DFT code, with the screening's full dependence on frequency and without spin–orbit coupling or phonons."], "by_quantity": ["band gap, least direct gap: G₀W₀ from r²SCAN"], "in_general": "One step of many-body perturbation theory corrects a starting functional's band edges for screened exchange and correlation. Excitons, phonons and spin–orbit coupling, which usually lower absorption edges, are left out. Started from r²SCAN it averaged 0.1 eV above 24 simple solids' measured gaps, and started from HSE06 0.3, scattering by 0.2. From r²SCAN, shallow filled d levels left gaps too narrow, by 1.4 eV in CuCl and 0.5 in ZnO, probably partly because our basis is incomplete. The DFT code calculates the quasiparticle levels. Our own scripts extrapolate them in plane waves and k-points, interpolate the corrections onto the crystal's denser bands, and for heavy atoms may estimate spin–orbit coupling from its effect in r²SCAN."}, "notes": ["G₀W₀ from r²SCAN, by the DFT code, on the structure that r²SCAN+rVV10 relaxed in the DFT code, with the screening's full dependence on frequency and without spin–orbit coupling or phonons."], "structure": {"cell": {"a": 6.54}, "sites": [["K", "4a", 0, 0, 0], ["Br", "4b", 0.5, 0.5, 0.5]], "relaxed_in": "r²SCAN+rVV10", "starting_structure": "a measured one from the Crystallography Open Database"}, "values": {"band_gap_by_G₀W₀_from_r²SCAN_in_eV": 7.56, "least_direct_gap_by_G₀W₀_from_r²SCAN_in_eV": 7.56, "excess_of_the_least_direct_gap_over_the_band_gap_by_G₀W₀_from_r²SCAN_in_eV": 0}, "notes_on_the_results": {"notes": ["Band gap by G₀W₀: 7.56 eV, direct, at Γ.", "In r²SCAN without rVV10, G₀W₀'s two edge states lie 5.16 eV apart. With bare exact exchange in place of r²SCAN's exchange and correlation they would lie 12.1 eV apart, so screening takes back 4.5 eV. The quasiparticles' weights Z are 0.82 at the top and 0.87 at the bottom.", "Convergence: 64 k-points, with the screening and the empty bands cut off at 100 eV, give an unconverged 7.26 eV. Extrapolating the mesh, from 27 and 64 points, changes that by −0.01 eV. Extrapolating the basis, by runs with harder PAW files and cutoffs of up to 400 eV on a coarser mesh, and by a remainder that is fitted to higher cutoffs in small cells, changes it by +0.31 eV. The numerical error is about ±0.06 eV, mostly from the basis.", "Spin–orbit coupling narrows r²SCAN's gap by 0.16 eV, and with its effect on each edge G₀W₀ would give about 7.40 eV."], "on_the_method": {"caveats": ["The numerical error is about ±0.06 eV, mostly from the basis."], "uncertainty_of_the_calculation": {"band gap": "0.06 eV"}}}, "run_times": {"this_calculation": ["G₀W₀@r²SCAN quasiparticle energies with their ground state, 6 runs (2 atoms): from 2 s (2×2×2 k-mesh, 167 bands, 100 eV screening cutoff) to 1.8 min (2×2×2 k-mesh, 1,283 bands, 400 eV screening cutoff) on 4 vCPUs (Intel Xeon), summing to 2.5 min.", "r²SCAN+rVV10 single point with band energies (2 atoms, 5×5×5 k-mesh, bands at 7 k-points): 2 s on 4 vCPUs (Intel Xeon).", "r²SCAN single point, 2 runs (2 atoms): 1 s (5×5×5 k-mesh) and 2 s (8×8×8 k-mesh) on 4 vCPUs (Intel Xeon).", "r²SCAN single point with band energies, 2 runs (2 atoms, 5×5×5 k-mesh): 1 s (bands at 47 k-points) and 1 s (bands at 2 k-points) on 4 vCPUs (Intel Xeon).", "r²SCAN+SOC single point with band energies (2 atoms, 5×5×5 k-mesh, with a search for the band edges over many further k-points): 4 s on 4 vCPUs (Intel Xeon).", "Together these used 11 vCPU-minutes."]}}